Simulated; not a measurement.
{"formula": "WCr3Ir4", "space_group": "I4/mmm", "property": "magnetic ground state among collinear orders", "method": {"name": "r²SCAN", "program": "dft", "known_error": "On metals of V to Ni other than oxides and halides in our tests, it told rightly whether a magnet has a net moment or is an antiferromagnet in 82 of 96, made strong magnets' net moments 14% too large on average, and gave moments to 13 of 22 that have no magnetic order. Its competing phases and elements may have used any of our builds. Put on one zero, their energies agreed within 0.13 meV per atom in nine of ten, but about one magnetic run in fifty ended in another state."}, "notes": ["The moments are spins alone, and a site's is that within a sphere whose radius is about 0.4 of its atom's shortest bond.", "A label such as Cr1 counts that element's sites, in the structure's order.", "The values with spin–orbit coupling rest on a further run, with no atom moved and the spins started along c. All the others leave it out.", "r²SCAN puts the magnetic metals Cr, Fe and Co too low in energy beside many of their compounds, so one that has been made can seem unstable, most of all where that element is among its competing phases.", "Plain r²SCAN's moments in the antiferromagnetic metals that we tested were about right where the measured ones are large, but 1 to 2 μB too high where those are about 2 μB or less. Plain r²SCAN also gives moments, small or large, to many metals that have no magnetic order.", "r²SCAN's large moments on Cr made several metals' volumes over 5% too large in our tests."], "caution": "Some of these results are doubtful; see the notes after them.", "structure": {"cell": {"a": 3.879, "c": 14.881}, "sites": [["W", "2a", 0, 0, 0], ["Cr", "2b", 0, 0, 0.5], ["Cr", "4e", 0, 0, 0.2505], ["Ir", "8g", 0, 0.5, 0.1243]], "relaxed_in": "r²SCAN", "starting_structure": "a calculated one from the Alexandria database"}, "values": {"magnetic_order": "antiferromagnetic", "kind_of_order_is_decided_in_this_method": true, "net_moment_μB_per_formula_unit": 0.0, "site_moments_μB": {"W": [0.23, -0.23], "Cr1": [2.42, -2.42], "Cr2": [2.73, -2.73], "Ir": [0.06, -0.06]}, "with_spin_orbit": {"sizes_of_spin_moments_μB": {"W": 0.22, "Cr": {"from": 2.43, "to": 2.73}}}, "without_it_on_the_same_k_points": {"sizes_of_spin_moments_μB": {"W": 0.23, "Cr": {"from": 2.44, "to": 2.74}}}, "list_of_orders": [{"order": "the ground state's order (spins opposed in all of the Cr2–Cr2 pairs at 2.75 Å, none of the Cr1–Cr2 pairs at 3.64 Å and none of the Cr1–Cr1 pairs at 3.89 Å)", "energy_meV_per_magnetic_atom": -193}, {"order": "spins opposed in all of the Cr2–Cr2 pairs at 2.75 Å, half of the Cr1–Cr2 pairs at 3.64 Å and none of the Cr1–Cr1 pairs at 3.89 Å", "energy_meV_per_magnetic_atom": -142}, {"order": "spins opposed in half of the Cr2–Cr2 pairs at 2.75 Å, all of the Cr1–Cr2 pairs at 3.64 Å and all of the Cr1–Cr1 pairs at 3.89 Å", "energy_meV_per_magnetic_atom": -120}, {"order": "parallel spins", "energy_meV_per_magnetic_atom": 0}]}, "ground_state": {"method": "r²SCAN", "program": "dft", "energy_above_hull_meV_per_atom": 14}, "notes_on_the_results": {"notes": ["By their coarse meshes of k-points, the list's energies can be several meV off.", "Spins are opposed in all of the Cr2–Cr2 pairs at 2.74 Å and in none of the Cr1–Cr2 pairs at 3.71 Å. The spins form alternating (100) layers, 1.9 Å apart.", "This is the lowest state found from ten collinear starts. The list's distances and energies, per Cr, are from rougher runs with fewer k-points, on the structure relaxed from parallel spins. With the two compared states relaxed and with the full k-points, this state lies 212 meV per Cr below parallel spins. The list leaves out further states, from −109 up."]}}